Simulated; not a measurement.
{"formula": "RhIr3Al4", "space_group": "I4/mmm", "property": "orbital make-up of the electronic states", "method": {"name": "r²SCAN, with Löwdin's projections of the states", "program": "our DFT code", "known_error": "In our tests on 61 crystals, our DFT code and VASP agreed within 0.05 eV on a centre and 1 point on a share nine times in ten, but another choice of orbitals often changes a share by 10 to 60% of itself, and typically moves a centre by 0.1 eV, or by 0.3 for an early metal's d and 0.7 for a metal's p."}, "notes": ["Our DFT code projects the states on free atoms' orbitals, made orthogonal by Löwdin's method, and our own script averages over energy, so counts and shares are approximate.", "A shell's centre is the mean energy of the middle 80% of its filled states, over all its element's atoms, and its marks are the means around their 10% and 90% points. Its count includes its share of the bonds, so a formally empty shell has one too.", "Energies are from the Fermi level, and states are counted down to −12 eV, or −17 for Al 3p. A shell may have gaps between its marks, so its centre is a mean and needn't be a level. Weight in a distant band can pull a mark far out, and the centre too.", "Densities of states are of both spins, and are converged to about 5%, except beside narrow peaks and in dips. Those at the Fermi level are averaged over about 0.1 eV, so beside a steep edge they take in its tail.", "The rest of the states lies in shells that aren't named, such as most elements' outer s, or in no orbital, as between the atoms. Most metals' empty p shells aren't projected on, so their neighbours' counts and shares take in part of that weight.", "These states are calculated without spin–orbit coupling, which would split Ir 5d."], "values": {"filled_shells": {"Rh 4d": {"electrons_per_atom": 8.5, "centre_eV": -3.81, "lower_mark_eV": -6.4, "upper_mark_eV": -2.1}, "Ir 5d": {"electrons_per_atom": 8.2, "centre_eV": -4.11, "lower_mark_eV": -6.8, "upper_mark_eV": -2.2}, "Al 3p": {"electrons_per_atom": 2.1, "centre_eV": -5.53, "lower_mark_eV": -9.3, "upper_mark_eV": -2.2}}, "states_at_the_fermi_level_per_eV_per_atom": 0.27, "mean_states_per_eV_per_atom_in_ranges_from_the_fermi_level": {"−1.5 to 0 eV": 0.14, "−0.3 to 0 eV": 0.17, "0 to 0.3 eV": 0.36, "0 to 1.5 eV": 0.43}, "shares_at_the_fermi_level_percent": {"Ir 5d": 47, "Rh 4d": 26, "Al 3p": 18, "the rest": 9}, "states_at_the_fermi_level_per_eV_per_atom_of_its_element": {"Rh 4d": 0.57, "Ir 5d": 0.34, "Al 3p": 0.095}}, "structure": {"cell": {"a": 4.23, "c": 11.949}, "sites": [["Rh", "2a", 0, 0, 0], ["Ir", "2b", 0, 0, 0.5], ["Ir", "4e", 0, 0, 0.2501], ["Al", "8g", 0, 0.5, 0.1242]], "relaxed_in": "r²SCAN", "starting_structure": "a calculated one from the Alexandria database"}, "ground_state": {"method": "r²SCAN", "program": "our DFT code", "energy_above_hull_meV_per_atom": 2, "magnetic_order": "none"}, "notes_on_the_results": {"notes": ["Within 1.5 eV of the Fermi level the density of states, per eV and atom and averaged over about 0.1 eV, is highest (0.63) at +0.50 eV. It stays above half of that from +0.08 to +1.33 eV. Within 1.5 eV of the Fermi level it is lowest (0.093) at −0.35 eV."]}, "run_times": {"this_property": ["Our DFT code, r²SCAN single point with density of states (8 atoms, 9×9×9 k-mesh, 17×17×17 k-mesh for the density of states): 17 s on 16 vCPUs (AMD EPYC)."]}}